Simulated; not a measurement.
{"formula": "LaP7", "space_group": "P2_1/c", "property": "elastic stiffness", "method": {"name": "r²SCAN, from the stresses under strains of about 1% with the atoms relaxed, at 0 K", "program": "dft", "known_error": "In our tests of r²SCAN on semiconductors and insulators without moments, the bulk modulus was typically 6% from the measured one (167 crystals), and the shear modulus 4%, mostly too high (57)."}, "notes": ["The constants are the independent ones, in Voigt's notation, with x along a and y in the plane of a and b.", "The first three moduli are a polycrystal's, as Hill's means of Reuss's and Voigt's bounds, and they give the sound speeds and the Debye temperature. The hydrostatic bulk modulus is a single crystal's, in the limit of zero pressure. The minimum conductivity is Cahill's estimate of what vibrations alone would carry in the same solid fully disordered, at high temperature, and isn't the crystal's.", "An elastically stable crystal can still have unstable vibrations."], "values": {"bulk_modulus_GPa": 59.9, "shear_modulus_GPa": 41.1, "young_modulus_GPa": 100, "poisson_ratio": 0.22, "elastically_stable": true, "elastic_constants_GPa": {"C11": 110, "C12": 32.2, "C13": 38.4, "C22": 113, "C23": 33.1, "C33": 108, "C44": 41.9, "C55": 45.7, "C66": 43.0, "C15": 3.0, "C25": -5.3, "C35": 1.2, "C46": -3.1}, "density_g_per_cm3": 3.57, "hydrostatic_bulk_modulus_GPa": 59.9, "bulk_modulus_bounds_GPa": [59.9, 59.9], "shear_modulus_bounds_GPa": [40.8, 41.3], "universal_anisotropy_index": 0.06, "bulk_over_shear_modulus": 1.46, "young_moduli_along_x_y_z_GPa": [91.8, 98.0, 90.4], "linear_compressibilities_along_x_y_z_per_TPa": [5.51, 5.65, 5.54], "longitudinal_sound_speed_km_per_s": 5.66, "transverse_sound_speed_km_per_s": 3.39, "mean_sound_speed_km_per_s": 3.75, "debye_temperature_K": 407, "minimum_lattice_thermal_conductivity_W_per_m_K": 0.92}, "measured": ["Measured: density 3.67 g/cm³ (single crystal, X-ray diffraction)."], "structure": {"cell": {"a": 7.047, "b": 11.763, "c": 10.342, "beta": 129.55}, "sites": [["La", "4e", 0.1136, 0.1511, 0.2159], ["P", "4e", 0.1629, 0.0113, 0.5089], ["P", "4e", 0.2682, 0.6002, 0.6802], ["P", "4e", 0.2874, 0.7195, 0.2493], ["P", "4e", 0.2966, 0.6613, 0.0493], ["P", "4e", 0.3146, 0.0353, 0.9094], ["P", "4e", 0.3163, 0.189, 0.0286], ["P", "4e", 0.3621, 0.1136, 0.7375]], "relaxed_in": "r²SCAN", "starting_structure": "a calculated one from the Materials Project"}, "ground_state": {"method": "r²SCAN", "program": "dft", "energy_above_hull_meV_per_atom": 0, "magnetic_order": "none"}, "notes_on_the_results": {"notes": ["The remaining notes are on the crystal's structure and ground state.", "At its size, the gap in r²SCAN is typically 20 to 40% too narrow, by our tests, and can be under half the real one."]}, "run_times": {"this_property": ["r²SCAN relaxation in a fixed cell for the elastic constants, 9 runs (32 atoms, 36 k-points): from 22 s (3 steps) to 53 s (6 steps) on 16 vCPUs (AMD EPYC), summing to 5.7 min."]}}